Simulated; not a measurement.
{"material": "amorphous Ge₆₈Ti₁₅Zr₁₂Ta₅ oxide", "family": "optical oxide films and glasses", "design": {"base": "Ge", "second": "Zr", "second_percent": 12, "third": "Ti", "third_percent": 15, "fourth": "Ta", "fourth_percent": 5}, "nominal_atomic_percent": {"Ge": 22.48, "O": 66.94, "Ta": 1.65, "Ti": 4.96, "Zr": 3.97}, "method": "One cell of this glass, which learned potentials quenched from the melt and DFT then relaxed. One cell's values scatter about the glass's. Springs kept the hot anions from pairing. So fast a quench leaves more disorder than a real glass has, and the composition may really crystallise or unmix. VASP then calculated the cells in r²SCAN+rVV10 at one k-point, without spin. A cell counts as relaxed if no force is over 0.15 eV/Å. A learned potential proposes how the ions follow a strain or a field, and directions in which it slides are pinned. That can leave one cell's modulus a fifth too high. The moduli are Voigt's averages, an upper bound. Neighbours are counted within 1.32 times the cation's usual distance to its three nearest anions, and their means are over the cations. The mean bond length averages each kind of bond's median. The formation energy is from the elements' crystals and molecules, whose runs had their own cutoff and k-meshes, with no correction. The electrons' responses are plain r²SCAN's. The spectrum is of independent electrons on a finer mesh, with the empty bands raised by HSE06's shift. Tauc's line is fitted where α is 30,000 to 200,000 per cm, and no gap is given where it ends well below the cells' lowest transitions. The index is at 633 nm, from ε∞ in a finite field, with that spectrum's dispersion.", "check_against_measurements": {"summary": "Against measurements on dense films and bulk glasses of oxides and oxynitrides, this method's mean error, and its root-mean-square error in a change, were: density 1% low and 5% (45 cases); Young's modulus 18% low and 21% (29 cases); index 1% high and 3% (34 cases); dielectric constant κ 3% low and 37% (76 cases); Tauc gap 13% low and 23% (31 cases, and 1 with no value). Over amorphous materials of all sorts, they were 1% high and 2% for 50 bond lengths, and 1% high and 13% for 53 coordination numbers. No formation energy or thermal conductivity was compared.", "properties": {"density": {"bar": "met", "least_change_taken_as_resolved": "12%"}, "Young's modulus": {"bar": "missed, with an error in a change of 21% (23% among films), against a bar of 11% and 64% for predicting no change", "least_change_taken_as_resolved": "26%"}, "refractive index": {"bar": "missed, with an error in a change of 4.1% among films, against a bar of 3.5% and 19% for predicting no change", "least_change_taken_as_resolved": "7%"}, "dielectric constant κ": {"bar": "missed, with an error in a change of 37% (45% among films), against a bar of 15% and 90% for predicting no change", "least_change_taken_as_resolved": "57%"}, "Tauc gap": {"bar": "missed, with an error in a change of 23%, against a bar of 9% and 39% for predicting no change", "least_change_taken_as_resolved": "26%"}, "mean bond length": {"bar": "missed, with an error in a change of 2.7% among films, against a bar of 2% and 22% for predicting no change", "least_change_taken_as_resolved": "4%"}, "mean coordination number": {"bar": "missed, with an error in a change of 13% (15% among films), against a bar of 10% and 69% for predicting no change", "least_change_taken_as_resolved": "17%"}}}, "atoms_in_the_cell": {"Ge": 23, "O": 69, "Ta": 2, "Ti": 5, "Zr": 4}, "density_g_per_cm3": 3.97, "youngs_modulus_gpa": 39.536, "mean_coordination": 4.412, "mean_bond_length_angstrom": 1.822, "formation_energy_ev_per_atom": -2.233, "static_dielectric_constant": 7.871, "refractive_index": 1.773, "tauc_gap_ev": 5.115, "bulk_modulus_gpa": 25.22, "shear_modulus_gpa": 15.958, "electronic_dielectric_constant": 3.055, "hse06_gap_between_levels_at_gamma_ev": 4.742, "failures": [], "structure_from_the_learned_potential": {"cubic_cell_side_angstrom": 11.835, "positions_angstrom": {"Ge": [[5.433, 3.153, 1.522], [7.827, 1.449, 0.989], [0.739, 0.137, 11.525], [2.642, 8.3, 3.71], [9.806, 9.111, 10.653], [5.353, 4.026, 4.281], [10.886, 7.617, 6.261], [4.971, 9.263, 1.751], [8.531, 7.781, 8.339], [1.174, 4.567, 10.657], [1.337, 6.606, 8.154], [9.836, 11.693, 8.488], [6.419, 9.012, 6.15], [3.644, 8.284, 10.906], [1.099, 8.928, 10.36], [7.62, 8.363, 3.283], [3.195, 1.519, 4.562], [0.296, 1.758, 5.083], [9.339, 10.454, 1.908], [7.539, 0.164, 6.133], [0.535, 10.139, 2.117], [6.065, 2.426, 10.577], [2.831, 2.105, 10.128]], "O": [[6.056, 5.11, 7.925], [2.778, 3.829, 10.318], [8.283, 11.805, 1.744], [11.301, 8.205, 10.445], [6.83, 2.308, 2.166], [6.359, 1.035, 7.091], [10.081, 8.245, 7.663], [4.447, 5.096, 5.353], [6.965, 3.998, 4.786], [3.257, 0.288, 3.292], [4.603, 8.108, 0.498], [11.217, 6.44, 2.206], [11.493, 9.138, 5.629], [1.701, 2.368, 4.191], [8.939, 11.423, 7.022], [8.757, 3.484, 6.87], [0.678, 11.824, 5.344], [0.348, 6.528, 6.735], [0.492, 8.735, 1.153], [4.565, 1.725, 9.886], [5.048, 4.459, 2.598], [4.406, 7.926, 9.414], [0.63, 2.096, 6.777], [6.886, 7.965, 4.817], [5.712, 3.717, 11.718], [4.667, 2.41, 4.427], [10.026, 6.819, 5.001], [10.932, 11.027, 2.413], [8.412, 6.116, 7.917], [9.47, 9.439, 0.501], [7.313, 8.79, 7.631], [2.81, 9.779, 10.362], [1.572, 8.289, 8.66], [2.34, 1.189, 8.731], [10.611, 2.206, 4.551], [2.112, 7.016, 2.683], [9.493, 1.396, 9.184], [9.224, 4.153, 9.684], [0.646, 5.643, 9.399], [4.139, 1.974, 1.325], [1.489, 11.381, 1.256], [8.238, 6.859, 2.687], [0.391, 10.563, 10.591], [9.448, 4.405, 3.534], [1.954, 10.438, 7.14], [6.654, 9.191, 2.064], [1.109, 5.281, 0.392], [8.944, 9.516, 3.332], [8.988, 2.568, 0.406], [8.021, 1.192, 4.843], [11.12, 0.964, 11.665], [1.547, 9.796, 3.507], [2.336, 8.428, 5.4], [9.428, 10.504, 9.682], [4.468, 11.025, 8.321], [0.208, 3.159, 10.49], [3.213, 0.792, 6.152], [6.759, 1.079, 11.448], [11.556, 11.685, 8.122], [6.677, 10.612, 5.493], [2.013, 7.587, 11.291], [2.277, 1.09, 11.471], [4.781, 8.715, 6.609], [4.235, 8.828, 3.277], [4.454, 10.837, 1.168], [8.589, 7.974, 10.073], [6.853, 2.973, 9.174], [2.948, 6.013, 7.783], [4.036, 3.166, 7.516]], "Ta": [[7.989, 4.32, 8.319], [4.387, 4.912, 7.226]], "Ti": [[1.21, 0.475, 7.377], [1.186, 9.987, 5.53], [3.348, 0.374, 1.516], [0.866, 6.863, 1.325], [9.769, 6.093, 3.332]], "Zr": [[3.599, 9.321, 8.07], [8.75, 3.034, 4.89], [4.534, 1.057, 7.712], [10.145, 2.543, 10.624]]}}, "structure_relaxed_by_dft": {"cubic_cell_side_angstrom": 11.609, "positions_angstrom": {"Ge": [[5.496, 3.273, 1.56], [7.865, 1.609, 0.928], [0.82, 0.323, 11.421], [2.639, 7.834, 3.672], [9.414, 8.948, 10.472], [5.227, 4.127, 4.308], [10.433, 7.587, 6.122], [4.856, 8.959, 1.669], [8.167, 7.652, 8.147], [1.458, 4.796, 10.524], [1.056, 6.516, 8.044], [9.69, 11.475, 8.321], [6.12, 8.825, 5.996], [3.569, 7.597, 10.724], [0.931, 8.88, 10.331], [7.44, 8.206, 3.235], [3.19, 1.511, 4.491], [0.27, 1.661, 4.844], [9.152, 10.264, 1.921], [7.312, 0.178, 6.003], [0.687, 9.777, 1.89], [5.938, 2.474, 10.401], [2.568, 2.324, 9.938]], "O": [[5.95, 5.045, 7.923], [3.049, 4.044, 10.153], [8.369, 0.178, 1.757], [10.949, 8.107, 10.249], [7.003, 2.562, 2.175], [6.197, 1.021, 7.046], [9.638, 8.352, 7.473], [4.321, 5.179, 5.39], [6.868, 4.156, 4.738], [3.339, 0.245, 3.27], [4.577, 7.667, 0.531], [11.012, 6.642, 2.221], [11.151, 9.025, 5.43], [1.7, 2.353, 4.049], [8.726, 11.251, 6.888], [8.633, 3.322, 6.627], [0.751, 11.529, 5.049], [0.023, 6.428, 6.663], [0.876, 8.464, 0.731], [4.416, 1.824, 9.736], [4.947, 4.551, 2.612], [4.31, 7.524, 9.175], [0.506, 1.972, 6.571], [6.703, 7.74, 4.748], [5.709, 3.828, 11.513], [4.629, 2.473, 4.44], [9.576, 6.766, 4.873], [10.847, 10.611, 2.242], [8.278, 6.038, 7.546], [9.126, 9.169, 0.565], [6.848, 8.612, 7.574], [2.701, 9.164, 10.521], [1.407, 8.168, 8.629], [2.228, 1.179, 8.603], [10.345, 2.03, 4.277], [2.177, 6.543, 2.606], [9.669, 1.467, 8.997], [9.24, 4.22, 9.35], [0.412, 5.507, 9.291], [4.316, 1.974, 1.408], [1.584, 11.173, 1.274], [7.989, 6.722, 2.511], [0.435, 10.577, 10.394], [9.361, 4.323, 3.301], [1.945, 10.146, 6.908], [6.533, 9.101, 2.024], [0.635, 4.876, 0.49], [8.748, 9.381, 3.38], [8.929, 2.73, 0.178], [7.694, 1.173, 4.657], [11.028, 1.229, 0.004], [1.555, 9.308, 3.314], [2.13, 7.997, 5.304], [9.134, 10.443, 9.622], [4.285, 10.738, 8.32], [0.805, 3.042, 10.098], [3.126, 0.794, 6.096], [6.647, 1.151, 11.325], [11.357, 11.229, 7.85], [6.409, 10.42, 5.358], [2.201, 6.507, 11.095], [2.384, 1.197, 11.347], [4.469, 8.487, 6.382], [4.191, 8.481, 3.233], [4.363, 10.527, 1.061], [8.226, 7.793, 9.889], [6.881, 2.889, 9.032], [2.654, 5.922, 7.654], [3.905, 3.157, 7.389]], "Ta": [[7.902, 4.229, 8.067], [4.234, 4.925, 7.266]], "Ti": [[1.217, 0.421, 7.19], [1.152, 9.701, 5.314], [3.454, 0.403, 1.485], [0.896, 6.502, 1.295], [9.529, 6.04, 3.198]], "Zr": [[3.453, 9.038, 7.976], [8.524, 2.971, 4.621], [4.392, 1.03, 7.721], [10.281, 2.729, 10.328]]}}, "run_times": ["melt and quench on the learned potential PET-MAD-S 1.6 (with VASP's single points, to correct its pressure), 6 runs (99 to 103 atoms): 6,114 to 13,229 s each on 4 vCPUs (AMD EPYC).", "r²SCAN+rVV10 relaxation in VASP, 6 runs (99 to 103 atoms): 1,186 to 2,843 s each on 16 vCPUs (AMD EPYC, Intel Xeon).", "r²SCAN response to a field in VASP, 4 runs (100 to 103 atoms): 2,742 to 3,457 s each on 16 vCPUs (AMD EPYC, Intel Xeon).", "r²SCAN response to a field in VASP (again, by damped steps, as the Born charges had missed their sum rule), 4 runs (100 to 103 atoms): 4,131 to 6,083 s each on 16 vCPUs (AMD EPYC).", "r²SCAN+rVV10 force constants in VASP, 4 runs (100 to 103 atoms): 1,392 to 3,036 s each on 16 vCPUs (AMD EPYC).", "r²SCAN+rVV10 elastic constants in VASP, 6 runs (99 to 103 atoms): 2,079 to 5,967 s each on 16 vCPUs (AMD EPYC, Intel Xeon).", "HSE06 levels in VASP, 4 runs (100 to 103 atoms): 344 to 535 s each on 16 vCPUs (AMD EPYC, Intel Xeon).", "r²SCAN optical spectrum in VASP, 4 runs (100 to 103 atoms): 989 to 1,401 s each on 16 vCPUs (AMD EPYC, Intel Xeon)."]}